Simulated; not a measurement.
{"formula": "Ba3Bi2FeO9", "space_group": "P-3m1", "property": "altermagnetism and spin splitting", "method": {"name": "r²SCAN+U (U = 2.5 eV on Fe)", "program": "dft", "known_error": "Its classing of a given order agreed with a second analysis for all 137 antiferromagnets in our tests, so it is as sure as the calculated order and structure."}, "notes": ["These values belong to the calculated collinear order, which may well not be the real one, and another order would have others.", "The values leave out spin–orbit coupling.", "The remaining notes are on the crystal's structure and ground state.", "A non-collinear magnetic order, of which none was calculated, may be lower.", "r²SCAN+U can choose the wrong magnetic order, or give one to a crystal that really has none."], "caution": "The crystal's structure or ground state is in some doubt; see the notes after the results.", "structure": {"cell": {"a": 5.947, "c": 7.312}, "sites": [["Ba", "1a", 0, 0, 0], ["Ba", "2d", "1/3", "2/3", 0.3386], ["Bi", "2d", "1/3", "2/3", 0.8208], ["Fe", "1b", 0, 0, 0.5], ["O", "3e", 0.5, 0, 0], ["O", "6i", 0.1606, 0.8394, 0.6595]], "relaxed_in": "r²SCAN+U (U = 2.5 eV on Fe)", "starting_structure": "a calculated one from the Alexandria database"}, "values": {"is_altermagnet": false, "largest_spin_moment_within_a_sphere_μB": 3.91}, "ground_state": {"method": "r²SCAN+U", "program": "dft", "energy_above_hull_meV_per_atom": 12, "magnetic_order": "antiferromagnetic"}, "notes_on_the_results": {"notes": ["In the calculated order, spins are opposed in 2/3 of the Fe–Fe pairs at 5.95 Å and in none at 7.31 Å. The real crystal's pattern can be another.", "It isn't an altermagnet, since a translation takes one spin's atoms to the other's, which makes the two spins' bands the same at every k-point. None of the orders that were searched is one.", "The remaining notes are on the crystal's structure and ground state.", "In its magnetic order, a distortion shifts atoms by up to 0.01 Å, which is averaged out in the structure that is given.", "The crystal comes out as a metal with its U, which suits insulators: a U favours moments, and an order of charges or orbitals that would open a gap can be missed."]}}